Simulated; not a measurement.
{"formula": "Tl5PuSe4", "space_group": "C2/m", "property": "band gap", "method": {"name": "HSE06, without phonons or spin–orbit coupling", "program": "dft", "known_error": "We have no test on such magnets, and in our tests on four magnetic dioxides of actinides HSE06 missed the measured gap by 0.3 eV on average."}, "notes": ["Whether the gap is direct is judged in the zone of the magnetic cell, which is twice as large as the crystal's primitive cell and folds its bands.", "Spin–orbit coupling, which is left out, may narrow or close this gap.", "In our tests on 202 insulators with thallium, it took 0.15 eV off the gap in the median, and up to 1.0.", "HSE06 with spin–orbit coupling isn't set up here for magnets.", "The remaining notes are on the crystal's structure and ground state.", "A partly filled 5f shell has several states in r²SCAN, and a calculation can end in one that is up to 0.1 eV per atom above the lowest, with another gap and another ranking of the magnetic orders.", "r²SCAN puts the filled 5f levels of plutonium too high and the empty ones too low, so the real gap may be much wider than r²SCAN's.", "The ground state's band edges weren't searched for again with spin–orbit coupling, so its gap with that may be too wide. The ground state's two gaps alone don't show whether spin–orbit coupling has inverted the bands.", "r²SCAN+rVV10 can choose the wrong magnetic order, or give one to a crystal that really has none."], "caution": "The crystal's structure or ground state is in some doubt; see the notes after the results.", "structure": {"cell": {"a": 18.636, "b": 4.358, "c": 8.414, "beta": 115.79}, "sites": [["Tl", "2a", 0, 0, 0], ["Tl", "4i", 0.2918, 0, 0.1857], ["Tl", "4i", 0.3511, 0, 0.7203], ["Pu", "2c", 0, 0, 0.5], ["Se", "4i", 0.1622, 0, 0.5352], ["Se", "4i", 0.4581, 0, 0.2399]], "relaxed_in": "r²SCAN+rVV10", "starting_structure": "a calculated one from the Alexandria database"}, "values": {"band_gap_eV": 0.72, "gap_type": "indirect", "least_direct_gap_eV": 0.95, "band_gap_with_spin_orbit_eV": null}, "ground_state": {"method": "r²SCAN+rVV10", "program": "dft", "energy_above_hull_meV_per_atom": 16, "band_gap_eV": 0.43, "band_gap_with_spin_orbit_eV": 0.14, "magnetic_order": "antiferromagnetic"}, "notes_on_the_results": {"notes": ["The remaining notes are on the crystal's structure and ground state.", "The ground state's moments on plutonium are the spins alone, without the orbital moments that spin–orbit coupling brings. The real moments on plutonium, and their order, may be quite different, or they may vanish."]}, "run_times": {"this_property": ["HSE06 single point with band energies, 2 runs (20 atoms, 18 k-points, bands at 8 k-points, spin-polarised): 26 to 28 min each on 32 vCPUs (Intel Xeon).", "PBEsol+U single point, 2 runs (20 atoms, 8 k-points, spin-polarised): 41 to 88 s each on 4 vCPUs (Intel Xeon).", "PBEsol+U search for the lowest filling of the orbitals (20 atoms, 8 k-points, spin-polarised, light settings): 4.5 min on 4 vCPUs (Intel Xeon).", "Together these used 30 vCPU-hours."]}}